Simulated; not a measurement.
{"formula": "CaGa2SnO6", "space_group": "R-3", "property": "orbital make-up of the electronic states", "method": {"name": "r²SCAN, with Löwdin's projections of the states", "program": "our DFT code", "known_error": "In our tests on 61 crystals, our DFT code and VASP agreed within 0.05 eV on a centre and 1 point on a share nine times in ten, but another choice of orbitals often changes a share by 10 to 60% of itself, and typically moves a centre by 0.1 eV, or by 0.3 for an early metal's d and 0.7 for a metal's p."}, "notes": ["Our DFT code projects the states on free atoms' orbitals, made orthogonal by Löwdin's method, and our own script averages over energy, so counts and shares are approximate.", "A shell's centre is the mean energy of the middle 80% of its filled states, over all its element's atoms, and its marks are the means around their 10% and 90% points. Its count includes its share of the bonds, so a formally empty shell has one too.", "What a shell has below the lowest energy that is counted, as in the 2s bands of N, O and F, is left out, so its count can be short.", "Energies are from the valence-band top, and states are counted down to −12 eV, or −17 for Ga 4s and Sn 5s. A shell may have gaps between its marks, so its centre is a mean and needn't be a level. Weight in a distant band can pull a mark far out, and the centre too.", "The shares of the highest filled and the lowest empty state are means over any states that are degenerate with them. Those within 0.3 eV can differ, since a flatter band nearby can outweigh that state.", "The empty d shell of Ca is projected on for the shares, and not for the counts.", "The d shell of Ca is wide enough to take in part of the neighbours' states, so its weight in the filled states can be too high.", "These states are calculated without spin–orbit coupling, which would split Sn 5p.", "The remaining notes are on the crystal's structure and ground state.", "The gap in r²SCAN is typically 20 to 30% too narrow, by our tests."], "caution": "Some of these results are doubtful; see the notes after them.", "structure": {"cell": {"a": 5.201, "c": 16.561}, "sites": [["Ca", "3a", 0, 0, 0], ["Ga", "6c", 0, 0, 0.1823], ["Sn", "3b", 0, 0, 0.5], ["O", "18f", 0.0028, 0.3192, 0.8967]], "relaxed_in": "r²SCAN", "starting_structure": "a calculated one from the Open Quantum Materials Database"}, "values": {"filled_shells": {"Ga 4s": {"electrons_per_atom": 0.6, "centre_eV": -4.93, "lower_mark_eV": -6.8, "upper_mark_eV": -3.7}, "Ga 4p": {"electrons_per_atom": 0.7, "centre_eV": -2.82, "lower_mark_eV": -4.1, "upper_mark_eV": -1.3}, "Sn 5s": {"electrons_per_atom": 0.6, "centre_eV": -5.59, "lower_mark_eV": -5.8, "upper_mark_eV": -4.1}, "Sn 5p": {"electrons_per_atom": 0.9, "centre_eV": -3.09, "lower_mark_eV": -4.2, "upper_mark_eV": -1.4}, "O 2p": {"electrons_per_atom": 5.0, "centre_eV": -1.71, "lower_mark_eV": -4.6, "upper_mark_eV": -0.2}}, "shares_within_0.3_eV_of_the_valence_band_top_percent": {"O 2p": 96, "Ca 3d": 1, "the rest": 3}, "shares_within_0.3_eV_of_the_conduction_band_bottom_percent": {"Ga 4s": 16, "Sn 5s": 14, "O 2p": 12, "Ga 4p": 1, "Ca 3d": 1, "the rest": 56}, "shares_of_the_highest_filled_state_percent": {"O 2p": 97, "the rest": 3}, "shares_of_the_lowest_empty_state_percent": {"Ga 4s": 17, "Sn 5s": 13, "O 2p": 9, "the rest": 60}}, "ground_state": {"method": "r²SCAN", "program": "our DFT code", "energy_above_hull_meV_per_atom": 53, "magnetic_order": "none"}, "notes_on_the_results": {"notes": ["The rest of the states lies in shells that aren't named, such as most elements' outer s, or in no orbital, as between the atoms. At the conduction-band bottom it is so large that the named shells are a poor description. Most metals' empty p shells aren't projected on, so their neighbours' counts and shares take in part of that weight."]}, "run_times": {"this_property": ["Our DFT code, r²SCAN single point with density of states, 2 runs (10 atoms, 6×6×6 k-mesh, 13×13×13 k-mesh for the density of states): 14 to 17 s each on 16 vCPUs (AMD EPYC).", "Of these, the runs added for the analysis of the shells (methods run: r²SCAN) used 4.5 vCPU-minutes.", "Of these, the runs added for the analysis of the band edges (methods run: r²SCAN) used 3.7 vCPU-minutes.", "A calculation may also rest on runs that weren't added for it."]}}